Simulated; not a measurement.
{"formula": "CdSe", "space_group": "P6_3mc", "property": "the electronic and static permittivities, Born charges and optical vibrations at Γ", "method": {"name": "the dielectric response, starting from the crystal as relaxed in BLYP", "program": "our DFT code", "run_in": "BLYP", "as_run": ["Our DFT code calculated the response to a field and the vibrations at Γ by perturbation theory in BLYP, for the relaxed crystal. The k-mesh may be coarse for the vibrations. It wasn't refined further, since a small error in their forces would change the static permittivity by under 4%."], "by_quantity": ["birefringence: BLYP, of the electrons alone, at long wavelengths; in size", "refractive index: BLYP, of the electrons alone, at long wavelengths"], "in_general": "Perturbation theory gives the electronic permittivity and, except in most magnets, the Born charges. Where it can't take the ground state's functional, another stands in. Harmonic vibrations give the ions' part. Against measurements, r²SCAN's electronic permittivity was typically 5% off (HSE06's 2%), at worst 31% high or 66% low, and the top frequency 3%. Across 120 crystals, r²SCAN's static permittivity was typically 4% off below 20, and 21% above. Our DFT code gives the electrons' response and force constants. A repeat uses VASP. Our own scripts take slopes where runs give only forces or Berry phases, impose symmetry and sum rules, find the modes, and apply Gonze and Lee's formulas.", "caveats": ["In our tests r²SCAN's ε∞ was 7% above measurement in GaAs, but 29% in Cu₂O, whose band edge has d states."]}, "notes": ["Our DFT code calculated the response to a field and the vibrations at Γ by perturbation theory in BLYP, for the relaxed crystal. The k-mesh may be coarse for the vibrations. It wasn't refined further, since a small error in their forces would change the static permittivity by under 4%."], "caution": "Some of these results are doubtful; see the notes after them.", "values": {"electronic_permittivity": 8.66, "static_permittivity": 13.3, "refractive_index": 2.943, "birefringence": 0.0, "lowest_optical_vibration_at_Γ_in_cm⁻¹": 37, "highest_vibration_at_Γ_without_the_longitudinal_shift_in_cm⁻¹": 162, "highest_vibration_at_Γ_with_the_longitudinal_shift_in_cm⁻¹": 178}, "structure": {"cell": {"a": 4.466, "c": 7.306}, "sites": [["Cd", "2b", "1/3", "2/3", 0], ["Se", "2b", "1/3", "2/3", 0.3753]], "relaxed_in": "BLYP", "starting_structure": "a measured one from the Crystallography Open Database"}, "notes_on_the_results": {"notes": ["Electronic permittivity ε∞, with the ions held: 8.66 in the plane of a and b and 8.66 along c, with a mean of 8.66. Well below the gap and above the vibrations, the mean gives a refractive index of 2.943, and the birefringence is 0.000. In BLYP, whose gaps are usually too narrow, the least direct gap is only 0.32 eV, so the index and the figures that follow from it may be too large. In our tests r²SCAN's ε∞ was 7% above measurement in GaAs, but 29% in Cu₂O, whose band edge has d states.", "Born charges in e, as means over directions: Cd +2.39, Se −2.39. For a shift and a field along c they are +2.47 and −2.47.", "Static permittivity, with the ions free and the cell held: 13.1 in the plane of a and b and 13.9 along c, with a mean of 13.3. Of the 4.66 that the ions add to the mean, 2.93 comes from the vibration at 145 cm⁻¹ (kinetic energy 59% Se and 41% Cd) and 1.73 from that at 141 cm⁻¹ (59% Se and 41% Cd). The polar vibrations' mean frequency, weighted by what each adds and taken over inverse squares, is 143 cm⁻¹.", "Optical vibrations at Γ, without the longitudinal shift, in cm⁻¹: 37 (×2), 114, 141*, 145* (×2), 146 (×2), 162. Those marked * are infrared-active. The lowest one's kinetic energy is 68% Cd and 32% Se, and the highest one's 90% Se and 10% Cd. With the field that a long polar wave brings, the highest frequency in any direction is 178 cm⁻¹, and that vibration's kinetic energy is 59% Se and 41% Cd."], "on_the_method": {"caveats": ["In BLYP, whose gaps are usually too narrow, the least direct gap is only 0.32 eV, so the index and the figures that follow from it may be too large."]}}, "run_times": {"this_calculation": ["Our DFT code, BLYP DFPT Γ-point phonons, permittivity and Born charges with their ground state (4 atoms, 405 k-points, 1,152-point non-uniform k-mesh for the field's response in a reduced basis): 2.6 min on 4 vCPUs (Intel Xeon)."]}}